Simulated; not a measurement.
{"formula": "C14H28CoNa2O20", "space_group": "P-1", "property": "orbital make-up of the electronic states", "method": {"name": "r²SCAN+U+rVV10 (U = 2.3 eV on Co), with Löwdin's projections of the states", "program": "our DFT code", "known_error": "In our tests on eleven compounds of Cr to Ni, VASP's U, which acts on other orbitals than our DFT code's, gave the d states 1 to 9 points more of the valence edge, in one made the lowest empty state another band's, and moved the d states' centre up by up to 0.4 eV and the anion's p down by up to 0.6 in the five where those were compared, while another choice of orbitals often changes a share by 10 to 60% of itself."}, "notes": ["Our DFT code projects the states on free atoms' orbitals, made orthogonal by Löwdin's method, and our own script averages over energy, so counts and shares are approximate.", "A shell's centre is the mean energy of the middle 80% of its filled states, over all its element's atoms, and its marks are the means around their 10% and 90% points. Its count includes its share of the bonds, so a formally empty shell has one too.", "Energies are from the valence-band top, and states are counted down to −12 eV. A shell may have gaps between its marks, so its centre is a mean and needn't be a level. Weight in a distant band can pull a mark far out, and the centre too.", "The U lowers the filled states of the shell that it acts on and raises the empty ones, so these figures depend on its size.", "The shares of the highest filled and the lowest empty state are means over any states that are degenerate with them. Those within 0.3 eV can differ, since a flatter band nearby can outweigh that state.", "The rest of the states lies in shells that aren't named, such as most elements' outer s, or in no orbital, as between the atoms. Most metals' empty p shells aren't projected on, so their neighbours' counts and shares take in part of that weight.", "The remaining notes are on the crystal's structure and ground state.", "In our tests on oxides, the gap in r²SCAN with a U missed measured ones by 0.5 eV on average, and was about as often too wide as too narrow.", "r²SCAN+U+rVV10 can choose the wrong magnetic order, or give one to a crystal that really has none."], "caution": "Some of these results are doubtful; see the notes after them.", "values": {"filled_shells": {"Co 3d": {"electrons_per_atom": 7.2, "centre_eV": -2.06, "lower_mark_eV": -5.2, "upper_mark_eV": -0.2}, "H 1s": {"electrons_per_atom": 0.4, "centre_eV": -7.03, "lower_mark_eV": -8.6, "upper_mark_eV": -4.0}, "C 2p": {"electrons_per_atom": 2.5, "centre_eV": -5.17, "lower_mark_eV": -10.1, "upper_mark_eV": -1.0}, "O 2p": {"electrons_per_atom": 4.9, "centre_eV": -4.03, "lower_mark_eV": -7.9, "upper_mark_eV": -1.3}}, "shares_within_0.3_eV_of_the_valence_band_top_percent": {"Co 3d": 38, "C 2p": 37, "O 2p": 23, "the rest": 1}, "shares_within_0.3_eV_of_the_conduction_band_bottom_percent": {"C 2p": 85, "O 2p": 11, "Co 3d": 1, "H 1s": 1, "the rest": 3}, "shares_of_the_highest_filled_state_percent": {"C 2p": 66, "O 2p": 28, "Co 3d": 5, "the rest": 1}, "shares_of_the_lowest_empty_state_percent": {"C 2p": 83, "O 2p": 11, "Co 3d": 2, "H 1s": 1, "the rest": 4}, "other_spins_edge_below_the_valence_band_top_eV": 0.04, "other_spins_edge_above_the_conduction_band_bottom_eV": 0.02, "top_and_bottom_have_opposite_spins": true}, "structure": {"cell": {"a": 6.968, "b": 8.064, "c": 10.861, "alpha": 71.93, "beta": 75.85, "gamma": 78.42}, "sites": [["Na", "2i", 0.4343, 0.9205, 0.801], ["Co", "1a", 0, 0, 0], ["H", "2i", 0.0382, 0.8347, 0.8188], ["H", "2i", 0.0956, 0.7026, 0.9549], ["H", "2i", 0.1538, 0.1572, 0.3281], ["H", "2i", 0.1773, 0.9826, 0.293], ["H", "2i", 0.173, 0.157, 0.6782], ["H", "2i", 0.1708, 0.0175, 0.6129], ["H", "2i", 0.2397, 0.5991, 0.7218], ["H", "2i", 0.2736, 0.3861, 0.0628], ["H", "2i", 0.3129, 0.1346, 1.004], ["H", "2i", 0.3347, 0.9363, 0.08], ["H", "2i", 0.341, 0.2045, 0.4417], ["H", "2i", 0.3929, 0.7361, 0.4889], ["H", "2i", 0.3727, 0.3573, 0.3063], ["H", "2i", 0.4569, 0.3593, 0.949], ["C", "2i", 0.016, 0.625, 0.1892], ["C", "2i", 0.0338, 0.4819, 0.6702], ["C", "2i", 0.0455, 0.5381, 0.4329], ["C", "2i", 0.1829, 0.5849, 0.6417], ["C", "2i", 0.2105, 0.6317, 0.4082], ["C", "2i", 0.27, 0.661, 0.5107], ["C", "2i", 0.3408, 0.6862, 0.2746], ["O", "2i", 0.0057, 0.2091, 0.8263], ["O", "2i", 0.0601, 0.5516, 0.0984], ["O", "2i", 0.0758, 0.0803, 0.3116], ["O", "2i", 0.1178, 0.8168, 0.8872], ["O", "2i", 0.2611, 0.0916, 0.6188], ["O", "2i", 0.2891, 0.0184, 1.0009], ["O", "2i", 0.3695, 0.23, 0.3455], ["O", "2i", 0.3854, 0.8415, 0.2346], ["O", "2i", 0.3844, 0.3, 0.0369], ["O", "2i", 0.4038, 0.5723, 0.2119]], "relaxed_in": "r²SCAN+U+rVV10 (U = 2.3 eV on Co)", "starting_structure": "a measured one from the Crystallography Open Database"}, "ground_state": {"method": "r²SCAN+U+rVV10", "program": "our DFT code", "energy_above_hull_meV_per_atom": 73, "magnetic_order": "ferromagnetic", "kind_of_order_is_decided_in_this_method": false}, "notes_on_the_results": {"notes": ["What a shell has below the lowest energy that is counted, as in the 2s bands of N, O and F, is left out, so its count can be short. That limit may run through a band here, so the marks and centres of C 2p may depend on it.", "The remaining notes are on the crystal's structure and ground state.", "The magnetic order is undecided, since the lowest states are too close to rank with confidence.", "The electrons with a U may settle in several states, and this is the lowest that a search found in this cell."]}, "run_times": {"this_property": ["Our DFT code, r²SCAN+U+rVV10 single point with density of states (65 atoms, 48 k-points, 432-point k-mesh for the density of states, spin-polarised): 6.7 min on 16 vCPUs (AMD EPYC)."]}}